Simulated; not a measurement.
{"formula": "Mn13Fe3", "space_group": "Amm2", "property": "magnetic moments under pressure", "method": {"name": "r²SCAN, from cells of slightly less and more volume with the shape and atoms relaxed, at 0 K", "program": "dft", "known_error": "In our tests of r²SCAN on three strongly magnetic metals, the net moment's fall with pressure was within 12% of the measured one in two of them, but three times too small in YFe₂, and in 29 crystals whose d ln m/d ln V was 1 or more, another meta-GGA found no magnetic order in half, and typically differed by a factor of two in the rest."}, "notes": ["r²SCAN can give V, Cr or Mn moments that are too large, or that the real metal lacks, and may then make it far too soft. In one test, on ten metals in which a third or more of the atoms were of those elements and had at least 1 μB, three bulk moduli were 24 to 43% below the measured ones, and the rest within 18%.", "The remaining notes are on the crystal's structure and ground state.", "r²SCAN puts the magnetic metals Cr, Fe and Co too low in energy beside many of their compounds, so one that has been made can seem unstable, most of all where that element is among its competing phases.", "r²SCAN can give a metal moments that are too large, or that the real one lacks, and can choose the wrong order.", "r²SCAN's large moments on Mn made several metals' volumes over 5% too large in our tests."], "caution": "The crystal's structure or ground state is in some doubt; see the notes after the results.", "structure": {"cell": {"a": 6.31, "b": 8.389, "c": 8.334}, "sites": [["Mn", "2a", 0, 0, 0], ["Mn", "2a", 0, 0, 0.4858], ["Mn", "2b", 0.5, 0, 0.0021], ["Mn", "4c", 0.2541, 0, 0.7396], ["Mn", "4d", 0, 0.2577, 0.7429], ["Mn", "4e", 0.5, 0.2567, 0.7435], ["Mn", "8f", 0.2531, 0.2503, 0.9942], ["Fe", "2b", 0.5, 0, 0.4738], ["Fe", "4c", 0.2548, 0, 0.2501]], "relaxed_in": "r²SCAN", "starting_structure": "a calculated one from the Alexandria database"}, "values": {"log_moment_slope_with_log_volume": 0.7, "hydrostatic_bulk_modulus_GPa": 87.5}, "ground_state": {"method": "r²SCAN", "program": "dft", "energy_above_hull_meV_per_atom": 45, "magnetic_order": "ferrimagnetic", "kind_of_order_is_decided_in_this_method": false}, "notes_on_the_results": {"notes": ["With 2% less and more volume (steps of 0.02 in ln V), and the shape and atoms relaxed, in the same magnetic order, the pressure changes by +1.82 and −1.69 GPa, which is a bulk modulus of 87.5 GPa. Each 1% of volume changes a by 0.25%, b by 0.38% and c by 0.37%.", "The integral of the spin density's size, which is 3.59 μB per atom, changes by −1.43% when squeezed and by +1.37% when stretched, so d ln m/d ln V is 0.70. The net moment changes by −0.100 and +0.090 μB per formula unit.", "The remaining notes are on the crystal's structure and ground state.", "The crystal's relaxation moved far from the starting structure.", "The magnetic order is undecided, since the lowest states are too close to rank with confidence."]}, "run_times": {"this_property": ["r²SCAN relaxation in a fixed cell, 8 runs (16 atoms, 392 k-points, spin-polarised): from 51 s (3 steps) to 2.8 min (4 steps) on 16 vCPUs, summing to 16 min."]}}